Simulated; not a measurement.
{"formula": "Ti7WN8", "space_group": "Fm-3m", "property": "vacancy", "of": {"defect": "Ti vacancy", "charge": 0}, "method": {"name": "r²SCAN supercell, relaxed in a fixed cell", "program": "dft", "known_error": "In 25 pure metals the vacancy's energy was 0.3 eV from the measured one on average and up to 1.1 eV off; no alloy or metallic compound was checked, and of magnetic compounds only two oxides, whose O vacancies were 0.3 and 0.9 eV too high."}, "notes": ["An element's sites are numbered in the order in which the structure lists them.", "The values leave out spin–orbit coupling."], "structure": {"cell": {"a": 8.484}, "sites": [["Ti", "4a", 0, 0, 0], ["Ti", "24d", 0, 0.25, 0.25], ["W", "4b", 0.5, 0.5, 0.5], ["N", "8c", 0.25, 0.25, 0.25], ["N", "24e", 0.247, 0, 0]], "relaxed_in": "r²SCAN", "starting_structure": "an ordered model of a disordered alloy, made by putting other elements into a structure from the Materials Project or the Crystallography Open Database and relaxing it with the learned potential PET-OMat"}, "values": {"formation_energy_with_its_atom_put_in_its_element_eV": null, "element_as": null, "change_of_net_moment_muB": null}, "ground_state": {"method": "r²SCAN", "program": "dft", "energy_above_hull_meV_per_atom": 53, "magnetic_order": "none"}, "notes_on_the_results": {"notes": ["Its energy isn't settled. The crystal itself has a lower form, into which the defect lets it relax. With the atom put back, the supercell of 96 atoms relaxes to 3 meV per atom under the crystal, or 0.28 eV in all. There W has moved furthest, by 0.11 Å, and to within 0.1 Å the space group is C2/m. In a metal, so small a gain may come from the sampling of k-points. In a supercell of 96 atoms that repeats every 10.4 Å, the calculation gave 2.23 eV for the vacancy on Ti1, against ω-Ti (space group P6/mmm, lower in r²SCAN than its usual form). The vacancy is set against the supercell relaxed without it, which lies 0.28 eV under the undistorted crystal. A lone vacancy's energy in this crystal may be very different, so nothing here counts as a value. A learned potential (PET-OMat) gave DFT its first guess."]}, "run_times": {"this_property": ["The learned potential PET-OMat, relaxations of a supercell with a vacancy (95 atoms, 2 defect positions): 52 s on 16 vCPUs (AMD EPYC).", "r²SCAN relaxation in a fixed cell, 3 runs (3×3×3 k-mesh): from 59 s (95 atoms, 6 steps) to 95 s (95 atoms, 8 steps) on 16 vCPUs (AMD EPYC), summing to 3.6 min.", "r²SCAN single point, 9 runs: from 35 s (95 atoms, 3×3×3 k-mesh) to 2.8 min (95 atoms, 180 k-points) on 16 vCPUs (AMD EPYC), summing to 14 min.", "r²SCAN single point, 2 runs (16 atoms): 10 s (162 k-points) and 66 s (1,080 k-points) on 4 vCPUs (AMD EPYC).", "Together these used 5.1 vCPU-hours.", "Its runs, timed or not, include those on the perfect crystal, but not any shared ones behind its element's energy."]}}